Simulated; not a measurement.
{"formula": "K4NaPu3O12", "space_group": "C2/m", "property": "relaxed structure and formation energy", "method": {"name": "r²SCAN+U (U = 1 eV on Pu)", "program": "dft", "known_error": "On 18 oxides and halides of Np and Pu in our tests, each left out of the fit of its elements' energies, it missed measured formation enthalpies by 0.04 eV per atom on average, but, partly against estimated enthalpies, it put some halides 0.05 to 0.27 too low."}, "notes": ["A learned potential took the relaxation's first steps, and DFT finished it. No distortion of lower symmetry was looked for, except any that an order of spins or orbitals brings, so the crystal may be unstable against one.", "The values with spin–orbit coupling rest on a further run, with no atom moved and the spins started along c. All the others leave it out.", "The hull is built from a list of measured and predicted phases of these elements, in the same method. Most of those were relaxed by a learned potential and then loosely by DFT, which in a few left the potential's cell as it was.", "The energies of the metals with a U, and of O₂, F₂ and Cl₂, each have a shift that is fitted to measured formation enthalpies.", "The density takes Pu's mass number as 244.", "A label such as K1 counts that element's sites, in the structure's order.", "The formation energy is relative to bcc K, bcc Na, Pu's fitted energy and O₂'s fitted energy.", "The moments on plutonium are the spins alone, without the orbital moment, which opposes the spin and is usually as large or larger. The real moments on plutonium, and their order, may be quite different, or they may vanish.", "Plutonium has no stable isotope, so this crystal is radioactive.", "The formation energy isn't corrected for spin–orbit coupling.", "In our tests on NpO₂ and PuO₂, the gap in r²SCAN+U was 0.9 to 1.4 eV too narrow (against the measured gaps in McCleskey et al., J. Appl. Phys. 113, 013515, 2013).", "With spin–orbit coupling a gap in r²SCAN+U is usually too narrow, so it needn't be nearer the real one than the gap without.", "r²SCAN+U can choose the wrong magnetic order, or give one to a crystal that really has none.", "With a U, an order of the f orbitals can distort a crystal far more than it really does."], "caution": "Some of these results are doubtful; see the notes after them.", "structure": {"cell": {"a": 8.533, "b": 12.061, "c": 7.379, "beta": 125.12}, "sites": [["K", "2a", 0, 0, 0], ["K", "2b", 0, 0.5, 0], ["K", "4f", 0.25, 0.25, 0.5], ["Na", "2c", 0, 0, 0.5], ["Pu", "2d", 0, 0.5, 0.5], ["Pu", "4e", 0.25, 0.25, 0], ["O", "4g", 0, 0.257, 0], ["O", "4i", 0.2884, 0, 0.514], ["O", "8j", 0.1288, 0.3791, 0.7412], ["O", "8j", 0.1328, 0.1418, 0.7832]], "relaxed_in": "r²SCAN+U (U = 1 eV on Pu)", "before_relaxation": {"source": "a calculated one from the Alexandria database", "space_group": "Im-3m", "cell": {"a": 8.603}, "sites": [["K", "8c", 0.25, 0.25, 0.25], ["Na", "2a", 0, 0, 0], ["Pu", "6b", 0, 0.5, 0.5], ["O", "12d", 0.25, 0, 0.5], ["O", "12e", 0.2812, 0, 0]]}}, "values": {"formation_energy_eV_per_atom": -2.46, "energy_above_hull_meV_per_atom": 0, "band_gap_eV": 0.93, "density_g_per_cm3": 5.9, "volume_Å3_per_atom": 15.53, "magnetic_order": "ferrimagnetic", "kind_of_order_is_decided_in_this_method": true, "net_moment_μB_per_formula_unit": 3.0, "band_gap_with_spin_orbit_eV": 0.82, "dimensions_of_bonding": 3, "is_polar": false, "nearest_neighbours_Å": {"Pu–O": 1.85, "Na–O": 2.4, "K–O": 2.93}, "neighbours": {"K1, K2 and K3": "12 O at 2.93 to 3.11 Å [KO₁₂ cuboctahedron]", "Na": "6 O (2 at 2.40 and 4 at 2.42 Å) [NaO₆ octahedron]", "Pu1": "6 O (2 at 1.87 and 4 at 2.06 Å) [PuO₆ octahedron, uneven bonds]", "Pu2": "6 O (2 at 1.85, 2 at 2.13 and 2 at 2.21 Å, the nearest two 180° apart) [PuO₆ octahedron, uneven bonds]", "O1 and O3": "2 Pu at 2.06 to 2.21 Å (175 to 176° apart) and 4 K at 2.93 to 3.10 Å", "O2 and O4": "1 Pu at 1.85 to 1.87 Å, 1 Na at 2.40 to 2.42 Å and 4 K at 2.94 to 3.11 Å"}, "shortest_distances_of_other_pairs_Å": {"K–Na": 3.69, "K–Pu": 3.69}, "lowest_mixture_of_other_formulas": [{"formula": "K2Pu2O7", "space_group": "P-1", "share_of_atoms": 0.513, "formation_energy_eV_per_atom": -2.598, "structure_is_by_analogy": true}, {"formula": "K2PuO4", "space_group": "I4/mmm", "share_of_atoms": 0.327, "formation_energy_eV_per_atom": -2.456, "structure_is_from": "the Materials Project"}, {"formula": "Na5PuO6", "space_group": "C2/m", "share_of_atoms": 0.12, "formation_energy_eV_per_atom": -2.155, "structure_is_by_analogy": true}, {"formula": "KO2", "space_group": "Immm", "share_of_atoms": 0.04, "formation_energy_eV_per_atom": -1.043, "structure_is_by_analogy": true}], "energy_above_that_mixture_meV_per_atom": -24}, "notes_on_the_results": {"notes": ["The crystal's relaxation began in space group Im-3m with 20 atoms in the primitive cell, and didn't keep that symmetry.", "Through its 6 O, Na shares corners with 6 Pu. Through its 6 O, each Pu shares corners with 2 Na and 4 Pu (Pu–O–Pu 175 to 176°). That count leaves out K.", "Another structure of this formula, one from Alexandria in space group I4/mmm, is level with the crystal, and has nearly the same volume.", "Occupations of the f shells' natural orbitals, out of 1 for each spin, with U = 1 eV on Pu: Pu2, majority 0.99, 0.97, 0.61, 0.33, 0.29, 0.22, 0.19 and minority 0.47, 0.24, 0.21, 0.15, 0.14, 0.07, 0.00; Pu1, majority 0.99, 0.60, 0.43 × 2, 0.25 × 2, 0.19 and minority 0.51, 0.30 × 2, 0.24, 0.23, 0.19, 0.00. These 5f orbitals are found without spin–orbit coupling, which would mix them, so the real states are combinations of them.", "The electrons with a U may settle in several states, and this is the lowest that a search found in this cell. The orbitals with a U have less symmetry than the starting structure, and the atoms were free to follow.", "Whether the band gap is direct is left open, since the calculated cell is nearly 4 copies of a smaller one, whose bands it folds together."]}, "run_times": {"relaxation_and_ground_state": ["The learned potential PET-OMat, first guess at the structure, which DFT may not use (20 atoms): 8 s on 4 vCPUs (Intel Xeon).", "r²SCAN+U single point, 11 runs (20 atoms): from 16 s to 4.7 min (both of those: 3×3×3 k-mesh, spin-polarised) on 4 vCPUs, summing to 13 min.", "r²SCAN+U single point, 10 runs (spin-polarised): from 22 s (40 atoms, 16 k-points, light settings) to 1.9 min (40 atoms, 18 k-points, light settings) on 16 vCPUs, summing to 9.5 min.", "r²SCAN+U search for the lowest filling of the orbitals, 3 runs (20 atoms, spin-polarised, light settings): from 24 s (8 k-points) to 6.4 min (2×2×2 k-mesh) on 4 vCPUs (Intel Xeon), summing to 13 min.", "r²SCAN+U relaxation, 7 runs (spin-polarised): from 46 s (20 atoms, 108 k-points, 2 steps) to 9.1 min (20 atoms, 4×4×4 k-mesh, 21 steps) on 16 vCPUs, summing to 24 min.", "r²SCAN+U single point with band energies, 3 runs (20 atoms, spin-polarised): from 27 s (120 k-points, bands at 19 k-points) to 44 s (120 k-points, bands at 157 k-points) on 16 vCPUs, summing to 98 s.", "r²SCAN+U+SOC single point with band energies, 2 runs (20 atoms, 36 k-points): 5.5 min (bands at 15 k-points) and 14 min (with a search for the band edges over many further k-points) on 16 vCPUs (Intel Xeon).", "Together these used 16 vCPU-hours."]}}